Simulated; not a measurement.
{"formula": "Ru2TiSn", "space_group": "Fm-3m", "property": "relaxed structure and ground state", "method": {"name": "LAK", "program": "VASP 6.6.1", "in_general": "The crystal is relaxed with density functional theory in VASP, a plane-wave PAW code, using LAK, a meta-GGA functional, with spin. DFT starts from a learned potential's guess (PET-MAD or PET-OMat) where that lies near the starting structure, and from the starting structure too where the guess goes far. A few collinear magnetic orders are tried wherever a moment survives, and the relaxation keeps the starting symmetry unless such an order lowers it. All this is at 0 K, for perfectly ordered crystals, without zero-point energy, spin–orbit coupling, a Hubbard U or long-range dispersion forces. VASP gives the energies, forces and stresses, and our own optimiser moves the atoms and the cell, with the stress corrected for the finite cutoff."}, "structure": {"cell": {"a": 6.332}, "sites": [["Ru", "8c", 0.25, 0.25, 0.25], ["Ti", "4a", 0, 0, 0], ["Sn", "4b", 0.5, 0.5, 0.5]], "relaxed_in": "LAK", "starting_structure": "a calculated one from the Materials Cloud three-dimensional crystals database, as copied in the data set Massive Atomic Diversity", "before_relaxation": {"space_group": "Fm-3m", "cell": {"a": 6.216}, "sites": [["Ru", "8c", 0.25, 0.25, 0.25], ["Ti", "4a", 0, 0, 0], ["Sn", "4b", 0.5, 0.5, 0.5]]}}, "values": {"volume_Å3_per_atom": 15.87, "density_g_per_cm3": 9.65, "formation_energy_eV_per_atom": -0.633, "band_gap_eV": 0.29, "least_direct_gap_eV": 0.38, "magnetic_order": "none"}, "notes_on_the_results": {"notes": ["Relaxed Ru₂TiSn: space group Fm-3m, 4 atoms in the primitive cell, 15.87 Å³ per atom, 9.65 g/cm³", "Neighbours: Ru has 4 Ti at 2.74 Å, 4 Sn at 2.74 Å and 6 Ru at 3.17 Å. Ti has 8 Ru at 2.74 Å and 6 Sn at 3.17 Å. Sn has 8 Ru at 2.74 Å and 6 Ti at 3.17 Å.", "Formation energy: −0.633 eV per atom, from hcp Ru (space group P6_3/mmc), ω-Ti (space group P6/mmm, ferrimagnetic in LAK, unlike the real metal; LAK puts this form 16 meV per atom lower than hcp Ti) and grey Sn (space group Fd-3m).", "Magnetism: no moments survive from a start with parallel spins.", "Band gap (LAK): 0.29 eV, indirect, from Γ to X. The least direct gap is 0.38 eV, at Γ."]}, "run_times": {"this_calculation": ["VASP, LAK single point, 3 runs (4 atoms): from 49 s (4×4×4 k-mesh, spin-polarised, light settings) to 64 s (7×7×7 k-mesh) on 4 vCPUs (AMD EPYC), summing to 3.0 min.", "The learned potential PET-OMat, finite-difference Hessian to precondition DFT's relaxation (4 atoms): 8 s on 4 vCPUs (Intel Xeon).", "VASP, LAK relaxation (4 atoms, 6×6×6 k-mesh, 4 steps): 2.5 min on 4 vCPUs (AMD EPYC).", "VASP, LAK single point with band energies (4 atoms, 7×7×7 k-mesh, bands at 81 k-points): 3.9 min on 4 vCPUs (AMD EPYC).", "Together these used 38 vCPU-minutes."]}}